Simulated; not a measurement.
{"material": "ZrSeS on PtSe₂", "family": "stacked monolayers of transition-metal dichalcogenides", "design": {"first": "PtSe2", "second": "ZrSeS"}, "what": "The band offsets of one monolayer on another. The barrier for an electron is the second sheet's conduction edge less the first's, and for a hole the first's valence edge less the second's. Where a sheet's two faces are of different elements, the one named last faces the other sheet. A polar sheet's free structure may be given either way up. No sheet's stability was tested. Structures are Cartesian, in Å.", "method": "Each free sheet is relaxed in r²SCAN+rVV10 within its structure type, after a rough relaxation in PBEsol. Its band edges against the vacuum are HSE06's, with r²SCAN's shift by spin–orbit coupling. A slightly strained common cell, relaxed in r²SCAN+rVV10, adds the dipole that joining makes. It stands for a twisted or incommensurate stack, on which the spacing and binding depend. The sheets' mixing of states and screening of each other are left out, as are excitons, and an alloy is one ordered cell. All is in VASP, without spin polarisation.", "check_against_measurements": {"summary": "Five measured barriers for electrons, all between dichalcogenides of Mo, W or Pt, were missed by 0.07 eV on average, and the difference between two that share a sheet by 0.13 eV, against 0.29 for predicting no change. Three are differences of excitons' energies that neglect their binding, so are probably too small (Baranowski 2017, Catanzaro 2023, Zhao 2024), one is converted from a valence offset (Li 2021, with Goryca 2019's gaps), and the only one from tunnelling spectra was missed by 0.26 eV (Zhang 2025). No polar sheet, no sheet of Zr, Hf or Pd, and no gap or binding energy was checked.", "properties": {"barrier for electrons": {"bar": "missed, with only five measured junctions and four independent changes, where it asks for six of each (their error in a change was 0.13 eV, against 0.29 for predicting none)", "least_change_taken_as_resolved": "0.3 eV"}}, "failed": {"barrier for holes": "an error in a change of 1.12 eV, against a bar of 0.35 and 1.07 for predicting no change, mostly through three doubtful measurements among nine"}}, "first": {"name": "PtSe2", "formula": "PtSe2", "structure_type": "octahedra, like CdI₂", "edges_against_the_facing_vacuum_eV": {"r2SCAN": {"valence": -5.928, "conduction": -4.34}, "HSE06": {"valence": -6.099, "conduction": -4.167}, "HSE06_with_spin_orbit_shift": {"valence": -5.895, "conduction": -4.154}}, "edges_in_this_cell's_zone": ["Γ", "0.49 Å⁻¹ from Γ"], "gap_eV": 1.741, "least_direct_gap_eV": 2.075, "vacuum_rise_from_far_to_facing_side_eV": 0.0, "before_relaxing": {"symbols": ["Se", "Pt", "Se"], "cell": [[3.6608, 0.0, 0.0], [-1.8304, 3.170346, 0.0], [0.0, 0.0, 16.888908]], "positions": [[-0.0, 2.113564, 7.0], [0.0, 0.0, 8.444454], [1.8304, 1.056782, 9.888908]]}, "relaxed": {"symbols": ["Se", "Pt", "Se"], "cell": [[3.688999, 0.0, 0.0], [-1.844499, 3.194767, 0.0], [0.0, 0.0, 16.65252]], "positions": [[-0.0, 2.129845, 7.0], [-0.0, 0.0, 8.32626], [1.844499, 1.064922, 9.65252]]}}, "second": {"name": "ZrSeS", "formula": "ZrSeS", "structure_type": "octahedra, like CdI₂", "edges_against_the_facing_vacuum_eV": {"r2SCAN": {"valence": -6.17, "conduction": -5.092}, "HSE06": {"valence": -6.421, "conduction": -4.932}, "HSE06_with_spin_orbit_shift": {"valence": -6.305, "conduction": -4.929}}, "edges_in_this_cell's_zone": ["Γ", "M"], "gap_eV": 1.376, "least_direct_gap_eV": 1.981, "vacuum_rise_from_far_to_facing_side_eV": -0.084, "before_relaxing": {"symbols": ["S", "Zr", "Se"], "cell": [[3.6751, 0.0, 0.0], [-1.83755, 3.18273, 0.0], [0.0, 0.0, 17.151943]], "positions": [[-0.0, 2.12182, 7.0], [0.0, 0.0, 8.450097], [1.83755, 1.06091, 10.151943]]}, "relaxed": {"symbols": ["S", "Zr", "Se"], "cell": [[3.73564, 0.0, 0.0], [-1.86782, 3.235159, 0.0], [0.0, 0.0, 17.006284]], "positions": [[-0.0, 2.156773, 7.0], [-0.0, 0.0, 8.38677], [1.86782, 1.078386, 10.006284]]}}, "alignment": "type II, with electrons in ZrSeS and holes in PtSe₂, 1.04 eV apart", "barriers_from_first_into_second_eV": {"electron": -0.704, "hole": 0.34}, "stack": {"principal_strains": [[0.0063, 0.0063], [-0.0062, -0.0062]], "spacing_A": 3.342, "rigid_binding_meV_per_A2": 14.35, "rise_of_second_sheet_by_the_dipole_eV": 0.07, "before_relaxing": {"symbols": ["Se", "Pt", "Se", "Se", "Pt", "Se", "Se", "Pt", "Se", "Se", "Pt", "Se", "Se", "Pt", "Se", "Se", "Pt", "Se", "Se", "Pt", "Se", "S", "Zr", "Se", "S", "Zr", "Se", "S", "Zr", "Se", "S", "Zr", "Se", "S", "Zr", "Se", "S", "Zr", "Se", "S", "Zr", "Se"], "cell": [[9.822068, 0.0, 0.0], [-4.911035, 8.50616, 0.0], [0.0, 0.0, 22.997804]], "positions": [[4.209457, 0.81011, 7.0], [6.314187, 1.215166, 8.32626], [4.911034, 2.835386, 9.65252], [3.507881, 4.455607, 7.0], [5.61261, 4.860663, 8.32626], [4.209458, 6.480883, 9.65252], [0.701576, 2.025276, 7.0], [2.806305, 2.430331, 8.32626], [1.403153, 4.050552, 9.65252], [2.806304, 8.101105, 7.0], [0.0, 0.0, 8.32626], [8.418916, 1.62022, 9.65252], [-1e-06, 5.670773, 7.0], [2.104728, 6.075829, 8.32626], [0.701576, 7.696049, 9.65252], [7.015762, 3.240442, 7.0], [-0.701577, 3.645497, 8.32626], [-2.104729, 5.265718, 9.65252], [-3.507882, 6.885939, 7.0], [-1.403153, 7.290994, 8.32626], [2.104729, 0.405055, 9.65252], [5.92261, 0.98011, 12.99152], [7.325763, 2.600331, 14.37829], [5.221034, 3.005387, 15.997804], [3.116305, 3.410442, 12.99152], [4.519457, 5.030663, 14.37829], [2.414729, 5.435718, 15.997804], [-2.496306, 8.271105, 12.99152], [3.817881, 1.385166, 14.37829], [1.713153, 1.790221, 15.997804], [0.309999, 5.840773, 12.99152], [1.713152, 7.460994, 14.37829], [-0.391577, 7.86605, 15.997804], [-0.391577, 2.195276, 12.99152], [1.011576, 3.815497, 14.37829], [-1.093153, 4.220553, 15.997804], [3.817881, 7.055939, 12.99152], [0.31, 0.17, 14.37829], [8.02734, 0.575055, 15.997804], [6.624186, 4.625607, 12.99152], [-1.794729, 6.245829, 14.37829], [5.92261, 6.650884, 15.997804]]}, "relaxed": {"symbols": ["Se", "Pt", "Se", "Se", "Pt", "Se", "Se", "Pt", "Se", "Se", "Pt", "Se", "Se", "Pt", "Se", "Se", "Pt", "Se", "Se", "Pt", "Se", "S", "Zr", "Se", "S", "Zr", "Se", "S", "Zr", "Se", "S", "Zr", "Se", "S", "Zr", "Se", "S", "Zr", "Se", "S", "Zr", "Se"], "cell": [[9.822068, 0.0, 0.0], [-4.911035, 8.50616, 0.0], [0.0, 0.0, 22.998065]], "positions": [[4.20836, 0.81065, 7.0], [6.313507, 1.21481, 8.315198], [4.912858, 2.834878, 9.632996], [3.508659, 4.456864, 7.000871], [5.613486, 4.859655, 8.314962], [4.21235, 6.476738, 9.621028], [0.702129, 2.025354, 7.001306], [2.80647, 2.431876, 8.315672], [1.402252, 4.04981, 9.631986], [2.805321, 8.100651, 7.00077], [-0.000637, 0.000272, 8.31352], [8.413433, 1.61764, 9.626912], [-0.000563, 5.670525, 7.002503], [2.103605, 6.075621, 8.3162], [0.701553, 7.69738, 9.631567], [7.016608, 3.239227, 7.000083], [-0.700804, 3.645207, 8.316266], [-2.101792, 5.26751, 9.628066], [-3.507816, 6.885605, 7.001015], [-1.402756, 7.2907, 8.315441], [2.103217, 0.409713, 9.62129], [5.924504, 0.980995, 12.964506], [7.325346, 2.601037, 14.371164], [5.221684, 3.005153, 15.998065], [3.117598, 3.409615, 12.966336], [4.518685, 5.02985, 14.369178], [2.414199, 5.435422, 15.99709], [-2.494602, 8.267981, 12.975631], [3.817774, 1.384498, 14.369654], [1.713466, 1.790705, 15.997996], [0.308422, 5.840645, 12.965773], [1.713382, 7.461796, 14.369576], [-0.391719, 7.865277, 15.997964], [-0.387959, 2.196753, 12.971368], [1.012713, 3.815258, 14.369503], [-1.092994, 4.221204, 15.997469], [3.815471, 7.060709, 12.977163], [0.310434, 0.170301, 14.368167], [8.02682, 0.576015, 15.997711], [6.620551, 4.623062, 12.97032], [-1.795484, 6.246275, 14.369139], [5.922939, 6.649956, 15.997402]]}}, "run_times": ["r²SCAN+rVV10 relaxation of a free sheet in VASP, on 9×9 k-points, 2 runs (3 atoms): 258 to 398 s each on 16 vCPUs (AMD EPYC, Intel Xeon).", "r²SCAN and HSE06 bands of a free sheet in VASP, on 12×12 k-points, 2 runs (3 atoms): 101 to 125 s each on 16 vCPUs (AMD EPYC, Intel Xeon).", "r²SCAN bands of a free sheet with spin–orbit coupling in VASP, on 24×24 k-points, 2 runs (3 atoms): 111 to 272 s each on 16 vCPUs (AMD EPYC).", "r²SCAN+rVV10 search for the stack's spacing in VASP, on 3×3 k-points (42 atoms): 685 s on 16 vCPUs (Intel Xeon).", "r²SCAN+rVV10 relaxation of the stack in VASP, on 3×3 k-points (42 atoms): 1,421 s on 16 vCPUs (Intel Xeon).", "r²SCAN+rVV10 energy and dipole of the stack in VASP, on 3×3 k-points (42 atoms): 456 s on 16 vCPUs (AMD EPYC).", "r²SCAN+rVV10 energy and dipole of the stack's lower sheet in VASP, on 3×3 k-points (21 atoms): 369 s on 16 vCPUs (Intel Xeon).", "r²SCAN+rVV10 energy and dipole of the stack's upper sheet in VASP, on 3×3 k-points (21 atoms): 510 s on 16 vCPUs (Intel Xeon)."]}